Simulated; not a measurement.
{"formula": "Rb2PbHgO4", "space_group": "C2", "property": "electric field gradients and quadrupole couplings", "method": {"name": "r²SCAN", "program": "dft", "known_error": "These runs use's own PAW data, which differ from the ground state's."}, "notes": ["The gradients are for atoms at rest. Vzz is the tensor's principal value of largest size. A coupling is the size of eQVzz/h, for the isotope's tabulated quadrupole moment Q (Stone, IAEA, INDC(NDS)-0833, 2021). A site's number counts its element's sites in the structure's order.", "Spin–orbit coupling is left out, which can move the gradients at and beside Pb and Hg. In our tests it moved some heavy elements' by next to nothing, and Bi's in Bi₂Se₃ by over half.", "We haven't compared a gradient at Pb and Hg with measurement, so the known error doesn't cover it.", "The remaining notes are on the crystal's structure and ground state.", "The gap in r²SCAN is typically 20 to 30% too narrow, by our tests."], "caution": "Some of these results are doubtful; see the notes after them.", "structure": {"cell": {"a": 8.368, "b": 7.95, "c": 6.21, "beta": 130.17}, "sites": [["Rb", "2a", 0, 0, 0], ["Rb", "2b", 0, 0.2308, 0.5], ["Pb", "2a", 0, 0.5201, 0], ["Hg", "2b", 0, 0.717, 0.5], ["O", "4c", 0.1576, 0.6938, 0.9242], ["O", "4c", 0.2275, 0.4342, 0.3958]], "relaxed_in": "r²SCAN", "starting_structure": "a calculated one from the Alexandria database"}, "values": {"sites": {"Rb1": {"Vzz_1e21_V_per_m2": -0.82, "asymmetry": 0.62, "isotope": "87Rb", "quadrupole_coupling_size_MHz": 2.64, "highest_NQR_line_MHz": 1.4}, "Rb2": {"Vzz_1e21_V_per_m2": -1.92, "asymmetry": 0.44, "isotope": "87Rb", "quadrupole_coupling_size_MHz": 6.21, "highest_NQR_line_MHz": 3.21}, "Pb": {"Vzz_1e21_V_per_m2": -44.0, "asymmetry": 0.13}, "Hg": {"Vzz_1e21_V_per_m2": -51.9, "asymmetry": 0.01, "Vzz_axis": "towards a neighbouring O", "isotope": "201Hg", "quadrupole_coupling_size_MHz": 486, "highest_NQR_line_MHz": 243}, "O1": {"Vzz_1e21_V_per_m2": -9.97, "asymmetry": 0.94, "isotope": "17O", "quadrupole_coupling_size_MHz": 6.17, "highest_NQR_line_MHz": 1.65}, "O2": {"Vzz_1e21_V_per_m2": 16.2, "asymmetry": 0.15, "isotope": "17O", "quadrupole_coupling_size_MHz": 10.1, "highest_NQR_line_MHz": 3.0}}}, "ground_state": {"method": "r²SCAN", "program": "dft", "energy_above_hull_meV_per_atom": 35, "magnetic_order": "none"}, "notes_on_the_results": {"notes": ["Where the asymmetry is near 1, Vzz's sign and axis say little."]}, "run_times": {"this_property": ["r²SCAN single point with electric field gradients (8 atoms, 245 k-points): 15 s on 4 vCPUs (Intel Xeon)."]}}